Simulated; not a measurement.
{"formula": "Li4Eu3Bi4", "space_group": "Immm", "property": "orbital make-up of the electronic states", "method": {"name": "r²SCAN+rVV10, with Löwdin's projections of the states", "program": "our DFT code", "known_error": "In our tests on 61 crystals, our DFT code and VASP agreed within 0.05 eV on a centre and 1 point on a share nine times in ten, but another choice of orbitals often changes a share by 10 to 60% of itself, and typically moves a centre by 0.1 eV, or by 0.3 for an early metal's d and 0.7 for a metal's p."}, "notes": ["Our DFT code projects the states on free atoms' orbitals, made orthogonal by Löwdin's method, and our own script averages over energy, so counts and shares are approximate.", "A shell's centre is the mean energy of the middle 80% of its filled states, over all its element's atoms, and its marks are the means around their 10% and 90% points. Its count includes its share of the bonds, so a formally empty shell has one too.", "Energies are from the Fermi level, and states are counted down to −12 eV, or −17 for Eu 5d, Bi 6s and Bi 6p. A shell may have gaps between its marks, so its centre is a mean and needn't be a level. Weight in a distant band can pull a mark far out, and the centre too.", "Densities of states are of both spins, and are converged to about 5%, except beside narrow peaks and in dips. Those at the Fermi level are averaged over about 0.1 eV, so beside a steep edge they take in its tail.", "The rest of the states lies in shells that aren't named, such as most elements' outer s, or in no orbital, as between the atoms. Most metals' empty p shells aren't projected on, so their neighbours' counts and shares take in part of that weight.", "The d shell of Eu is wide enough to take in part of the neighbours' states, so its weight in the filled states and at the Fermi level can be too high.", "These states are calculated without spin–orbit coupling, which would split Bi 6p and Eu 4f.", "The remaining notes are on the crystal's structure and ground state.", "r²SCAN puts Eu's filled 4f levels too high, which narrows the gap of a compound of divalent Eu or closes it, and its volume can be 5% too small."], "caution": "The crystal's structure or ground state is in some doubt; see the notes after the results.", "values": {"filled_shells": {"Eu 5d": {"electrons_per_atom": 1.6, "centre_eV": null, "lower_mark_eV": null, "upper_mark_eV": -0.8}, "Eu 4f": {"electrons_per_atom": 6.9, "centre_eV": -0.31, "lower_mark_eV": -0.4, "upper_mark_eV": -0.2}, "Bi 6s": {"electrons_per_atom": 1.6, "centre_eV": -10.61, "lower_mark_eV": -11.5, "upper_mark_eV": -9.5}, "Bi 6p": {"electrons_per_atom": 4.0, "centre_eV": -2.13, "lower_mark_eV": -3.5, "upper_mark_eV": -0.9}}, "states_at_the_fermi_level_per_eV_per_atom": 0.34, "mean_states_per_eV_per_atom_in_ranges_from_the_fermi_level": {"−1.5 to 0 eV": 1.59, "−0.3 to 0 eV": null, "0 to 0.3 eV": 0.22, "0 to 1.5 eV": 0.19}, "shares_at_the_fermi_level_percent": {"Eu 4f": 60, "Bi 6p": 24, "Eu 5d": 12, "Bi 6s": 1, "the rest": 3}, "states_at_the_fermi_level_per_eV_per_atom_of_its_element": {"Eu 5d": 0.15, "Eu 4f": 0.76, "Bi 6s": 0.011, "Bi 6p": 0.23}}, "structure": {"cell": {"a": 4.773, "b": 7.599, "c": 15.707}, "sites": [["Li", "8l", 0, 0.3089, 0.3246], ["Eu", "2a", 0, 0, 0], ["Eu", "4j", 0.5, 0, 0.3733], ["Bi", "4h", 0, 0.2066, 0.5], ["Bi", "4i", 0, 0, 0.2154]], "relaxed_in": "r²SCAN+rVV10", "starting_structure": "a calculated one from the Open Quantum Materials Database"}, "ground_state": {"method": "r²SCAN+rVV10", "program": "our DFT code", "energy_above_hull_meV_per_atom": 0, "magnetic_order": "ferromagnetic", "kind_of_order_is_decided_in_this_method": false}, "notes_on_the_results": {"notes": ["Part of Eu 5d lies far down, among the s bands, which pull its lower mark down to −9.9 eV, and can pull its centre too, which comes out at −2.74 eV, so neither is given as a value.", "No value is given for the mean density of states from −0.3 to 0 eV, since the k-mesh may be too coarse for it.", "Within 1.5 eV of the Fermi level the density of states, per eV and atom and averaged over about 0.1 eV, is highest (8.14) at −0.30 eV. It stays above half of that from −0.42 to −0.18 eV. Within 1.5 eV of the Fermi level it is lowest (0.12) at +0.55 eV.", "The remaining notes are on the crystal's structure and ground state.", "The magnetic order is undecided, since the lowest states are too close to rank with confidence.", "Spin–orbit coupling takes the ground state's density of states at the Fermi level from 0.34 to 0.45 per eV per atom. The coupling's change in the states at the Fermi level is only rough, above all near a band's edge, since its tetrahedra aren't corrected for the bands' curvature.", "r²SCAN+rVV10 can choose the wrong magnetic order in a metal."]}, "run_times": {"this_property": ["Our DFT code, r²SCAN+rVV10 single point with density of states (11 atoms, 8×8×8 k-mesh, 15×15×15 k-mesh for the density of states, spin-polarised): 4.5 min on 16 vCPUs (Intel Xeon)."]}}